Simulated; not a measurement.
{"formula": "Tb4OsCl4", "space_group": "C2/c", "property": "refractive index and optical absorption", "method": {"name": "r²SCAN+rVV10 by independent particles, moved to HSE06's gap, without excitons, local fields, phonons or spin–orbit coupling", "program": "our DFT code", "known_error": "We have no test with 4f electrons held in the core, and in our tests on 54 other crystals with direct gaps over 1.2 eV, it missed the refractive index measured below the gap by 3% on average."}, "notes": ["If p, d or f levels of Os form a band edge, spin–orbit coupling mixes them, which can brighten a weak or forbidden transition, though not one that parity forbids. The 4f electrons of Tb are held in the core, so every transition from or to them is missing, and the real crystal can absorb light below these onsets.", "The onsets share the error of HSE06's gap. In our tests on 13 compounds of Ru, Rh or Os without moments, to which it gave under 2.3 eV, HSE06's gap was always wider than the measured one, by 0.35 eV on average.", "Coordinates of k are in the reciprocal axes of the conventional cell.", "The remaining notes are on the crystal's structure and ground state.", "Tb is calculated as trivalent, with its 4f electrons held in the core, so their moment and levels are left out. Its PAW file is pslibrary's, regenerated with an added f projector that was set by agreement with VASP.", "With spin–orbit coupling a gap in r²SCAN+rVV10 is usually too narrow, so it needn't be nearer the real one than the gap without.", "The ground state's values with spin–orbit coupling are our DFT code's without it, plus the changes that VASP finds in r²SCAN, since our DFT code can't add it with our PAW files that hold 4f electrons in the core."], "caution": "Some of these results are doubtful; see the notes after them.", "structure": {"cell": {"a": 12.125, "b": 11.947, "c": 6.471, "beta": 90.32}, "sites": [["Tb", "8f", 0.0772, 0.1838, 0.4877], ["Tb", "8f", 0.1815, 0.0775, 0.0074], ["Os", "4e", 0, 0.9934, 0.25], ["Cl", "8f", 0.1193, 0.3024, 0.0949], ["Cl", "8f", 0.1979, 0.3848, 0.5954]], "relaxed_in": "r²SCAN+rVV10", "starting_structure": "a guess, made by putting other elements into another crystal's structure, and relaxing or resizing it with learned potentials"}, "values": {"refractive_index_at_long_wavelengths": 2.88, "electronic_permittivity": 8.28, "refractive_index_at_589_nm": 3.51, "refractive_index_at_589_nm_by_polarisation": {"along b": 3.17, "nearly perpendicular to the bc plane": 3.24, "at 7° from c": 4.05}, "birefringence_at_long_wavelengths": 0.167, "birefringence_at_589_nm": 0.886, "abbe_number": null, "onset_of_direct_absorption_at_1_per_μm_eV": 1.48, "onset_above_band_gap_eV": 0.28, "onset_of_direct_absorption_at_10_per_μm_eV": 1.86, "direct_absorption_at_589_nm_per_μm": 15, "efficiency_of_an_ideal_solar_cell_0.5_μm_thick_by_direct_absorption_percent": 26.3}, "ground_state": {"method": "r²SCAN+rVV10", "program": "our DFT code", "energy_above_hull_meV_per_atom": 0, "magnetic_order_without_4f_moments": "none"}, "notes_on_the_results": {"notes": ["Every transition is moved up by 0.42 eV, which makes the least direct gap 1.22 eV, as in HSE06. That is also its band gap, to within 0.02 eV.", "The transition across r²SCAN+rVV10's least direct gap, at the zone-boundary point k = (0.5, 0.5, 0), is forbidden or nearly so: its Kane energy 2|p|²/m is under 0.01 eV. The first transition at that point whose mean Kane energy is 1 eV or more lies 1.08 eV higher.", "The polarisations' onsets lie close together: their spread, from where one reaches 1 per μm to where all do, is 0.02 eV.", "Up to 8 eV, the mean ε₂, smoothed by 0.1 eV, has peaks of 8.6 at 2.4 eV, 9.1 at 4.1 eV and 4.6 at 7.3 eV.", "Light of 589 nm lies above the direct gap, so the index there is the real part of a complex one, which we haven't tested and which can change fast with the wavelength. The mean index doesn't rise from 656 nm to 486, where it is 3.52 and 2.80, so it has no Abbe number.", "Sunlight (AM1.5G) offers 39.6 mA/cm² above the band gap of 1.21 eV, of which a film 500 nm thick on a mirror, with no reflection at its front, absorbs 31.5. With only the radiative loss of a perfect absorber with that gap, a film's efficiency would be 26.3%.", "Spin–orbit coupling, which is left out, narrows the least direct gap by an estimated 0.10 eV, and may move the onsets by as much.", "The remaining notes are on the crystal's structure and ground state.", "The ground state's band edges weren't searched for again with spin–orbit coupling, so its gap with that may be too wide.", "At its size, the gap in r²SCAN+rVV10 is typically 20 to 40% too narrow, by our tests, and can be under half the real one."]}, "run_times": {"this_property": ["Our DFT code, HSE06 single point with band energies (18 atoms, 45 k-points, bands at 7 k-points): 11 min on 32 vCPUs (Intel Xeon).", "Our DFT code, HSE06 single point (18 atoms, 45 k-points): 3.6 min on 32 vCPUs (Intel Xeon).", "Our DFT code, r²SCAN+rVV10 single point with independent-particle optics (18 atoms, 64 k-points, 223 bands, k·p interpolation between the k-points): 75 s on 16 vCPUs (Intel Xeon).", "Our DFT code, r²SCAN+rVV10 single point with independent-particle optics (18 atoms, 64 k-points, 1 k-point for the optics, 78 empty bands): 40 s on 16 vCPUs (Intel Xeon).", "Together these used 8.2 vCPU-hours."]}}